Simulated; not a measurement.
{"series": "Ag adatoms at steps of Os", "what_changes": "the step", "about": "These values are gathered from the members' own records, and the series may have further members that aren't given here. A pair of members is compared in the methods that have both. The methods disagree on it if two put it in opposite orders, each by more than any stated margin, and it's otherwise too close to tell if one is within that margin. Signs are counted likewise. A percentage is null where the mean size is within the margin. Agreement between methods doesn't show that they're right.", "quantities": [{"quantity": "barrier for hopping along the step's foot, in eV", "methods_and_checks": ["Plane-wave PAW in the DFT code. Sites and paths were searched on a learned potential that was corrected to each member's first method, and were converged in every semilocal one, while any hybrid's values are single points. The steps lie only four to six rows apart, and wider terraces weren't tried. That, the slab's thinness and its k-mesh can each move a small value by a large part of itself. A barrier for hopping is the highest saddle on the lowest route that was found from the adatom's lowest site to a copy of it, less that site's energy. Against 5 measured barriers along steps, r²SCAN+rVV10's median error is 35% (0.27 eV), and against 10 measured Ehrlich–Schwoebel barriers it is 0.15 eV (120% of their mean size), with 0.68 eV the worst. PBEsol's are 39% and 136%, and RPBE's 30% and 98%. Always guessing the median measured value would err by 18% and 0.05 eV (44%), so both miss our marks. It was noticed afterwards that one measured descent probably counts from a trap at the step's brink. Counted so, r²SCAN+rVV10's median error falls to 0.10 eV (85%), which still misses. Real steps have kinks, at which descent can be easier."], "members": [{"member": "a B step (with a triangular microfacet) of Os(0001)", "r²SCAN+rVV10": 0.389, "PBEsol": 0.44, "RPBE": 0.312}, {"member": "an A step (with a square microfacet) of Os(0001)", "r²SCAN+rVV10": 0.372, "PBEsol": 0.411, "RPBE": 0.296}], "agreement": {"margin": 0.02, "all methods": {"on_each_member's_sign": {"agree": 2, "disagree": 0}, "on_each_pair's_order": {"agree": 0, "disagree": 0, "too_close_to_tell": 1}}, "PBEsol against r²SCAN+rVV10": {"on_each_member's_sign": {"agree": 2, "disagree": 0}, "on_each_pair's_order": {"agree": 0, "disagree": 0, "too_close_to_tell": 1}, "mean_difference": 0.045, "mean_absolute_difference_as_percent_of_the_mean_size": 11.8, "mean_absolute_difference_in_changes_between_members_as_percent_of_their_mean_size": null}, "RPBE against r²SCAN+rVV10": {"on_each_member's_sign": {"agree": 2, "disagree": 0}, "on_each_pair's_order": {"agree": 0, "disagree": 0, "too_close_to_tell": 1}, "mean_difference": -0.0765, "mean_absolute_difference_as_percent_of_the_mean_size": 20.1, "mean_absolute_difference_in_changes_between_members_as_percent_of_their_mean_size": null}}}, {"quantity": "Ehrlich–Schwoebel barrier, by a hop, in eV", "methods_and_checks": ["Plane-wave PAW in the DFT code. Sites and paths were searched on a learned potential that was corrected to each member's first method, and were converged in every semilocal one, while any hybrid's values are single points. The steps lie only four to six rows apart, and wider terraces weren't tried. That, the slab's thinness and its k-mesh can each move a small value by a large part of itself. An Ehrlich–Schwoebel barrier is the descent's saddle less that of the terrace's hop. Against 5 measured barriers along steps, r²SCAN+rVV10's median error is 35% (0.27 eV), and against 10 measured Ehrlich–Schwoebel barriers it is 0.15 eV (120% of their mean size), with 0.68 eV the worst. PBEsol's are 39% and 136%, and RPBE's 30% and 98%. Always guessing the median measured value would err by 18% and 0.05 eV (44%), so both miss our marks. It was noticed afterwards that one measured descent probably counts from a trap at the step's brink. Counted so, r²SCAN+rVV10's median error falls to 0.10 eV (85%), which still misses. Real steps have kinks, at which descent can be easier."], "members": [{"member": "a B step (with a triangular microfacet) of Os(0001)", "r²SCAN+rVV10": 0.366, "PBEsol": 0.329, "RPBE": 0.253}, {"member": "an A step (with a square microfacet) of Os(0001)", "r²SCAN+rVV10": 0.093, "PBEsol": 0.058, "RPBE": -0.037}], "agreement": {"margin": 0.02, "all methods": {"on_each_member's_sign": {"agree": 1, "disagree": 1}, "on_each_pair's_order": {"agree": 1, "disagree": 0}}, "PBEsol against r²SCAN+rVV10": {"on_each_member's_sign": {"agree": 2, "disagree": 0}, "on_each_pair's_order": {"agree": 1, "disagree": 0}, "mean_difference": -0.036, "mean_absolute_difference_as_percent_of_the_mean_size": 15.7, "mean_absolute_difference_in_changes_between_members_as_percent_of_their_mean_size": 0.7}, "RPBE against r²SCAN+rVV10": {"on_each_member's_sign": {"agree": 1, "disagree": 1}, "on_each_pair's_order": {"agree": 1, "disagree": 0}, "mean_difference": -0.121, "mean_absolute_difference_as_percent_of_the_mean_size": 52.9, "mean_absolute_difference_in_changes_between_members_as_percent_of_their_mean_size": 6.2}}}, {"quantity": "energy at the step's foot, from the terrace, in eV", "methods_and_checks": ["Plane-wave PAW in the DFT code. Sites and paths were searched on a learned potential that was corrected to each member's first method, and were converged in every semilocal one, while any hybrid's values are single points. The steps lie only four to six rows apart, and wider terraces weren't tried. That, the slab's thinness and its k-mesh can each move a small value by a large part of itself. It is negative where the step's foot binds the adatom more strongly than the terrace does. It wasn't checked against measurements."], "members": [{"member": "a B step (with a triangular microfacet) of Os(0001)", "r²SCAN+rVV10": -0.401, "PBEsol": -0.445, "RPBE": -0.23}, {"member": "an A step (with a square microfacet) of Os(0001)", "r²SCAN+rVV10": -0.766, "PBEsol": -0.785, "RPBE": -0.552}], "agreement": {"margin": 0.02, "all methods": {"on_each_member's_sign": {"agree": 2, "disagree": 0}, "on_each_pair's_order": {"agree": 1, "disagree": 0}}, "PBEsol against r²SCAN+rVV10": {"on_each_member's_sign": {"agree": 2, "disagree": 0}, "on_each_pair's_order": {"agree": 1, "disagree": 0}, "mean_difference": -0.0315, "mean_absolute_difference_as_percent_of_the_mean_size": 5.4, "mean_absolute_difference_in_changes_between_members_as_percent_of_their_mean_size": 6.8}, "RPBE against r²SCAN+rVV10": {"on_each_member's_sign": {"agree": 2, "disagree": 0}, "on_each_pair's_order": {"agree": 1, "disagree": 0}, "mean_difference": 0.193, "mean_absolute_difference_as_percent_of_the_mean_size": 33.0, "mean_absolute_difference_in_changes_between_members_as_percent_of_their_mean_size": 11.8}}}, {"quantity": "adsorption energy at the step's foot, in eV", "methods_and_checks": ["Plane-wave PAW in the DFT code. Sites and paths were searched on a learned potential that was corrected to each member's first method, and were converged in every semilocal one, while any hybrid's values are single points. The steps lie only four to six rows apart, and wider terraces weren't tried. That, the slab's thinness and its k-mesh can each move a small value by a large part of itself. An adsorption energy is from the clean slab and the free atom, and is negative where the atom binds. Against 26 measured adsorption energies of metal atoms, nearly all on metals, r²SCAN+rVV10's median error is 26% (0.53 eV; always guessing the measured median gives 15%), and it binds too strongly in 21. That misses our mark of 10%."], "members": [{"member": "a B step (with a triangular microfacet) of Os(0001)", "r²SCAN+rVV10": -3.449, "PBEsol": -3.42, "RPBE": -2.397}, {"member": "an A step (with a square microfacet) of Os(0001)", "r²SCAN+rVV10": -3.761, "PBEsol": -3.706, "RPBE": -2.668}], "agreement": {"margin": 0.02, "all methods": {"on_each_member's_sign": {"agree": 2, "disagree": 0}, "on_each_pair's_order": {"agree": 1, "disagree": 0}}, "PBEsol against r²SCAN+rVV10": {"on_each_member's_sign": {"agree": 2, "disagree": 0}, "on_each_pair's_order": {"agree": 1, "disagree": 0}, "mean_difference": 0.042, "mean_absolute_difference_as_percent_of_the_mean_size": 1.2, "mean_absolute_difference_in_changes_between_members_as_percent_of_their_mean_size": 8.3}, "RPBE against r²SCAN+rVV10": {"on_each_member's_sign": {"agree": 2, "disagree": 0}, "on_each_pair's_order": {"agree": 1, "disagree": 0}, "mean_difference": 1.07, "mean_absolute_difference_as_percent_of_the_mean_size": 29.8, "mean_absolute_difference_in_changes_between_members_as_percent_of_their_mean_size": 13.1}}}]}